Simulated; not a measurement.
{"formula": "SrRuSi", "space_group": "P4/nmm", "property": "optical response and colour of a metal", "method": {"name": "r²SCAN", "program": "dft", "known_error": "In our tests on 21 metals, its reflectance near 633 nm missed the measured one by 4 percentage points in the median, but by 19 to 28 in copper, TiN and AuAl₂, and in an earlier test by 38 in VN."}, "notes": ["The spectrum is that of independent particles, without local fields or spin–orbit coupling. The free electrons' damping isn't calculated, but taken as 0.1 eV. The transitions between bands are smeared by 0.1 eV, and their lifetimes, which would smooth peaks and dips, are left out.", "A reflectance is a flat surface's at normal incidence, and the colour is that of its mirror reflection in daylight. They and ε are means over polarisations. The film is free-standing and has that mean ε, and the sunlight is AM1.5G. The sphere is far smaller than the wavelength, and a value for a range is a mean over photon energy. The dip is the lowest clear local minimum from 390 to 750 nm, and its place is only rough.", "Local fields would change ε most for light polarised perpendicular to its layers.", "The lowest plasmon is taken as the first energy at which ε₁ rises through zero with an ε₂ under 2, or under 5 if that zero is sharp. The strongest peak of energy loss can lie far higher. Over 8 eV ε₁ often grazes zero, so the plasmon can be many eV wide, and another zero could have counted. Its energy hasn't been tested against measurement."], "structure": {"origin_choice": 2, "cell": {"a": 4.251, "c": 8.473}, "sites": [["Sr", "2c", 0.25, 0.25, 0.29], ["Ru", "2a", 0.75, 0.25, 0], ["Si", "2c", 0.25, 0.25, 0.8775]], "relaxed_in": "r²SCAN", "starting_structure": "a calculated one, made by putting other elements into a structure from the Materials Project or the Crystallography Open Database and relaxing it with the learned potential PET-OMat"}, "values": {"unscreened_plasma_energy_of_free_electrons_eV": 1.76, "least_unscreened_plasma_energy_over_polarisations_eV": 1.11, "polarisation_of_plasmon_and_onset": "across c", "lowest_plasmon_eV": 13.28, "interband_onset_eV": null, "reflectance_percent": {"450 nm": 37, "550 nm": 32, "633 nm": 30, "650 nm": 31}, "permittivity_at_633_nm": {"ε1": 2.5, "ε2": 7.2}, "dip_in_reflectance": {"wavelength_nm": 620, "reflectance_percent": 30}, "interband_ε2": {"0.5 eV": 36, "0.75 eV": 35, "1 eV": 35, "1.25 eV": 19, "1.5 eV": 9.0, "2 eV": 7.3, "3 eV": 7.4, "5 eV": 4.7}, "colour_CIELAB": {"L*": 63, "a*": 2, "b*": -5, "C*": 5}, "sunlight_absorbed_by_an_opaque_piece_percent": 54, "daylight_through_a_10_nm_film_percent": 48, "width_of_hyperbolic_range_eV": 0.0, "absorption_of_a_small_sphere_in_water_um2_per_um3": {"400 to 700 nm": 21, "700 to 1350 nm": 13}, "mean_interband_ε2_from_800_to_2500_nm": 27}, "ground_state": {"method": "r²SCAN", "program": "dft", "energy_above_hull_meV_per_atom": 0, "magnetic_order": "none"}, "notes_on_the_results": {"notes": ["The free electrons' plasma energy is 1.76 eV (2.0 across c and 1.1 along c). The plasmon is given for light polarised across c, where the crystal conducts best. That polarisation's ε₁ first rises through zero at 0.31 eV, but with an ε₂ of 32 that is too damped to count as a plasmon. The lowest zero that is sharp, or has little loss, is the plasmon at 13.28 eV.", "Up to 8 eV, the mean ε₂ of the transitions between bands has local peaks of 39 at 0.6 eV, 8.8 at 2.7 eV, 7.0 at 4.2 eV and 6.1 at 5.4 eV. For light polarised across c, the ε₂ of the transitions between bands is already over 1 at 0.3 eV, the lowest energy that is looked at, so no onset is given. A clear window, in which it stays under 1 just above the plasmon, is looked for only where the plasmon lies under 5 eV.", "At 633 nm, by axis, ε is 3.2 + 9.3i across c and 1.1 + 3.0i along c. Depending on the polarisation, it reflects 36% across c and 18% along c, a contrast of 18 points.", "Between 0.5 and 5 eV, a small sphere of it in water absorbs with its most prominent peak at 1.63 eV, where its cross-section for each volume is 32 μm² per μm³ and ε is −3.0 + 2.9i for the polarisation that absorbs most. By 5 eV that cross-section has risen further, to 59. The sphere's plasmon needs ε₁ near −3.5 and a small ε₂.", "From 5.65 eV to 6.70 eV, ε₁ is negative for one polarisation and positive for another, and that is the widest of several such stretches. But to count as hyperbolic it has to be larger in size than ε₂ in both, and no such range is 0.05 eV wide. Within that stretch it comes nearest at 6.40 eV, where ε is 0.89 + 3.3i across c and −0.78 + 4.3i along c."]}, "run_times": {"this_property": ["r²SCAN single point with independent-particle optics (6 atoms, 384 k-points, 63 empty bands, k·p interpolation between the k-points): 4.1 min on 4 vCPUs (AMD EPYC)."]}}